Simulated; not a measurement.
{"property": "hyperfine couplings of a paramagnetic defect, as ESR and ENDOR would see them", "host": "SiGe, ordered as zinc blende (the real alloy is random)", "formula": "SiGe", "defect": "Pd on a site of Si", "symbol": "Pd_Si", "charge": 1, "spin_S": "1/2", "method": "Every coupling is calculated by DFT, and not measured, in the plane-wave PAW program VASP 6.6.1 (a patched build), with the tensors as in Szász, Hornos, Marsman and Gali (Phys. Rev. B 88, 075202). Each is under its method's name: the screened hybrid HSE06; DD-PBE0, an unscreened hybrid with a share of 1/ε∞ = 0.081 of exact exchange (with ε∞ from HSE06 in our DFT code); the meta-GGA r²SCAN; or the GGA PBEsol. With less exact exchange a trapped carrier tends to spread further. The cell has 216 sites, on r²SCAN's lattice from our DFT code, with the Γ point alone, a cutoff of 400 eV and the PAW files Ge_GW, Pd_sv_GW and Si_GW. The starting structure and the spin came from an earlier search over sites, shapes and spins, in r²SCAN and HSE06 in our DFT code. Further HSE06 relaxations in that program led to a lower state, which is the one used here. HSE06 relaxed it at that spin, aiming at forces under 0.05 eV/Å. Each method was then made self-consistent at that one structure and spin, from HSE06's orbitals. To show the one k-point's error, which is probably smaller in the hybrids, PBEsol was also run on a 2×2×2 Monkhorst–Pack mesh. The contact term includes VASP's perturbative term for the core's polarisation at Pd, which VASP finds with a GGA's potential in every method. It leaves out the frozen core's polarisation at Ge and Si. No quadrupole coupling is given for Pd and Ge, as the field gradient there depends too much on the PAW file or on spin–orbit coupling. The calculation is scalar-relativistic, with no spin–orbit coupling, and so has no g shift and no orbital term. It has no vibrations either. Nuclear spins, moments and abundances are from EasySpin's table, after Stone (IAEA INDC(NDS)-0658 and 0650).", "lab_check": "For transition-metal guests' own nuclei, the method missed its check against 28 measured couplings: HSE06's median error in a coupling's size was 39%, with 8 within 30%. DD-PBE0's was 39%, r²SCAN's 51% and PBEsol's 48%. Even the 16 d³ and d⁵ ions of V to Fe, which have little orbital moment, were all too small in size in HSE06, by 30 to 57%. The 5 d⁷ and d⁸ ions of Co, Ni and Cu, whose orbital term is left out, were all too large, by 15 to 216%. For nuclei other than transition-metal guests' own, the method passed its check against 73 measured couplings of 45 centres: HSE06's median error in a coupling's size was 7%, with 65 within 30%. DD-PBE0's was 7%, r²SCAN's 10% and PBEsol's 19%. HSE06's median error in 16 measured quadrupole couplings' sizes was 8%, and 58 of 71 centres had the point group of their source's model. Signs weren't checked, and many of the measured values were read from abstracts or from others' tables. Another 8 measured centres have no finished calculation.", "known_error": "In tests in HSE06 on a few centres, the largest coupling of the atom with the most spin changed by up to 7% in a cell twice as large (5 centres, in SiC, AlN, Si₃N₄ and HfO₂), by up to 3% with a higher cutoff and finer grids (9 centres), and by under 1% when relaxed further (10). In the first two of those tests, weaker couplings changed by up to 11% and 6%. All of those were at the Γ point. For five more centres in smaller cells of InGaZnO₄, In₂O₃ and ZnO, three of them at a mean-value point, the higher cutoff and finer grids changed none by over 4%. In narrower gaps the spin reaches further, and the errors are larger: for Se⁺ in Si, in PBEsol, 512 sites on a mesh changed the nearest Si's coupling by about 20%, and a weaker one by over a factor of two. Each PAW file was tested on a few small radicals or free ions, against all-electron X2C in PySCF in the same functional, with the coupling's operator by our own code. Each isotope below has VASP's error in a for the worst test with s-like spin, and for the worst with pure p or d spin, whose a comes from polarisation alone, where there was such a test. Those errors are percentages of the all-electron HSE06 value, and a positive one lies on the side away from zero. With p or d spin, much of r²SCAN's and PBEsol's difference from HSE06 in a is this error in the core's treatment, so b and the atoms' spins compare the functionals more fairly. The field gradients weren't tested in that way. Quadrupole couplings of B, Zn, Ga, Ge and In may be somewhat off. Searching 47 defects again, with three times the random moves, found a state that was over 0.1 eV lower at 5 of their 154 stable charges (3%), all in oxides.", "definitions": "Couplings are for H = S·A·I, with the state's whole spin S, and include the sign of the isotope's magnetic moment. The isotropic part a is the contact term. The axial part b is half of the dipolar principal value of largest size, so an axial tensor has a + 2b along its axis and a − b across it. At g = 2, 28.0 MHz splits a line by 1 mT. Vzz is the electric field gradient's principal value of largest size, and η is |Vxx − Vyy|/|Vzz|. In the methods other than HSE06, b and Vzz are from the principal values whose axes lie nearest to HSE06's. An atom's spin is the net spin, in electrons, of all the space that is nearer to it than to any other atom, so a vacancy's is shared among its neighbours. The parts by angular momentum are those within its PAW sphere, which misses much of a diffuse orbital and can take in some of a neighbour's. Places are in Å from the defect's middle. They and the axes are in the Cartesian frame of the primitive cell below. A small v is a vacancy.", "notes": ["Spin lies in the d shell of Pd. Except in high-spin d⁵ and octahedral d³, the missing orbital term can change its couplings by up to a factor of three, or even their sign.", "The energy changes little in HSE06 as the spin is shared otherwise among its atoms, so a real centre may share it otherwise, or show an average."], "structure_in_HSE06": {"in_words": "One Pd lies on a 4-fold site of Si, with 4 Ge at 2.44 to 2.45 Å.", "atoms_as_element_x_y_z_spin": ["Pd 0.00 0.00 0.00 0.19", "Ge -1.38 -1.36 -1.48 0.10", "Ge 1.37 -1.36 1.49 0.10", "Ge 1.36 1.39 -1.47 0.08", "Ge -1.37 1.39 1.48 0.08"]}, "spin_on_all_atoms_by_element": {"HSE06": {"Ge": 0.55, "Pd": 0.19, "Si": 0.26}, "DD-PBE0": {"Ge": 0.53, "Pd": 0.18, "Si": 0.29}, "r²SCAN": {"Ge": 0.54, "Pd": 0.19, "Si": 0.27}, "PBEsol": {"Ge": 0.52, "Pd": 0.16, "Si": 0.32}, "PBEsol on the mesh": {"Ge": 0.5, "Pd": 0.2, "Si": 0.31}}, "isotopes": {"¹⁰⁵Pd": {"I": "5/2", "γ/2π_MHz/T": -1.959, "Q_barn": 0.66, "natural_abundance_percent": 22.33, "tests_on_radicals": {"with pure d spin": {"all_electron_a_in_HSE06_MHz": 134, "VASP's_error_percent": {"HSE06": 2, "r²SCAN": 11, "PBEsol": 0}}}}, "⁷³Ge": {"I": "9/2", "γ/2π_MHz/T": -1.49, "Q_barn": -0.19, "natural_abundance_percent": 7.73, "tests_on_radicals": {"with s-like spin": {"all_electron_a_in_HSE06_MHz": -209, "VASP's_error_percent": {"HSE06": 1, "r²SCAN": -2, "PBEsol": 1}}, "with pure p spin": {"all_electron_a_in_HSE06_MHz": -60.2, "VASP's_error_percent": {"HSE06": -3, "r²SCAN": -14, "PBEsol": 0}}, "VASP's_error_in_b_in_HSE06_percent": 1}}, "²⁹Si": {"I": "1/2", "γ/2π_MHz/T": -8.465, "natural_abundance_percent": 4.6832, "tests_on_radicals": {"with s-like spin": {"all_electron_a_in_HSE06_MHz": -416, "VASP's_error_percent": {"HSE06": 1, "r²SCAN": -5, "PBEsol": 2}}, "with pure p spin": {"all_electron_a_in_HSE06_MHz": -145, "VASP's_error_percent": {"HSE06": 3, "r²SCAN": -15, "PBEsol": 8}}, "VASP's_error_in_b_in_HSE06_percent": -1}}}, "about_the_shells": "No symmetry was imposed on the runs. The approximate point group has those of the crystal's operations that keep the nearby atoms within 0.07 Å (0.2 Å in a flexible network, if its bonds match), and the main spins and their couplings within 15%, in HSE06 or on a mesh if one was run. Spins and tensors are averaged over it, since the supercell and its k-point often have less symmetry than the defect. Where they split like nuclei by more than that, the group found is too low. A shell is the nuclei of one element that lie about as far from the defect's middle and whose principal values match within about 5% of the largest, by symmetry or by chance. Its values are their mean, and its place, neighbours and axis are those of one of them. Only the defect's own atoms, those with the most spin and the most strongly coupled are given, and none that lies nearly as close to the defect's image in the next cell. The values are for one frozen structure, whose spin can be gathered on fewer atoms than ESR finds. A real centre that hops or tunnels between like distortions shows their average, and one on another of the host's sites may differ.", "approximate_point_group": "C2", "shells": [{"nucleus": "¹⁰⁵Pd", "count": 1, "role": "the defect's own and the one with the most spin in HSE06", "place_Å": "0.00 0.00 0.00", "neighbours": "4 Ge at 2.44 to 2.45 Å", "spin_on_each_atom": {"HSE06": 0.191, "DD-PBE0": 0.18, "r²SCAN": 0.191, "PBEsol": 0.162, "PBEsol on the mesh": 0.196}, "spin_in_its_sphere_in_HSE06": {"s": -0.001, "p": 0.031, "d": 0.066}, "isotropic_a_MHz": {"HSE06": 13.6, "DD-PBE0": 8.89, "r²SCAN": 15.3, "PBEsol": 2.71, "PBEsol on the mesh": 4.69}, "core's_part_of_a_in_HSE06_MHz": 3.24, "axial_b_MHz": {"PBEsol": -6.59, "PBEsol on the mesh": -3.86}, "principal_values_in_HSE06_MHz": [23.1, 22.7, -4.98], "axis_of_b_in_HSE06": "0.14 0.00 0.99"}, {"nucleus": "⁷³Ge", "count": 2, "place_Å": "1.37 -1.36 1.49", "from_the_nearest_atom_with_the_most_spin_Å": 2.44, "neighbours": "3 Si at 2.39 to 2.43 Å and 1 Pd at 2.44 Å", "spin_on_each_atom": {"HSE06": 0.1, "DD-PBE0": 0.085, "r²SCAN": 0.09, "PBEsol": 0.073, "PBEsol on the mesh": 0.077}, "spin_in_its_sphere_in_HSE06": {"s": 0.006, "p": 0.05, "d": 0.002}, "isotropic_a_MHz": {"PBEsol": -11.2, "PBEsol on the mesh": -17.5}, "axial_b_MHz": {"HSE06": -5.52, "DD-PBE0": -4.6, "r²SCAN": -4.96, "PBEsol": -3.87, "PBEsol on the mesh": -3.73}, "principal_values_in_HSE06_MHz": [-28.4, -12.2, -11.5], "axis_of_b_in_HSE06": "0.49 -0.48 0.73"}, {"nucleus": "⁷³Ge", "count": 2, "caution": "Some of these results are doubtful; see the notes after them.", "place_Å": "1.36 1.39 -1.47", "from_the_nearest_atom_with_the_most_spin_Å": 2.44, "neighbours": "3 Si at 2.39 to 2.43 Å and 1 Pd at 2.44 Å", "spin_on_each_atom": {"HSE06": 0.081, "DD-PBE0": 0.072, "r²SCAN": 0.074, "PBEsol": 0.064, "PBEsol on the mesh": 0.074}, "spin_in_its_sphere_in_HSE06": {"s": 0.004, "p": 0.038, "d": 0.003}, "isotropic_a_MHz": {"HSE06": -13.3, "DD-PBE0": -11.1, "r²SCAN": -12.5, "PBEsol": -9.27, "PBEsol on the mesh": -17.5}, "axial_b_MHz": {"HSE06": -4.47, "DD-PBE0": -3.86, "r²SCAN": -4.06, "PBEsol": -3.31, "PBEsol on the mesh": -3.5}, "principal_values_in_HSE06_MHz": [-22.2, -9.06, -8.52], "axis_of_b_in_HSE06": "-0.46 -0.47 0.76", "notes_on_the_results": {"caution": ["Between the one k-point and the mesh, PBEsol differs by over a third in this shell's largest hyperfine coupling, so every method is rough there."]}}, {"nucleus": "²⁹Si", "count": 4, "place_Å": "-2.79 0.04 -2.81", "from_the_nearest_atom_with_the_most_spin_Å": 3.96, "neighbours": "4 Ge at 2.39 to 2.41 Å", "spin_on_each_atom": {"HSE06": 0.022, "DD-PBE0": 0.021, "r²SCAN": 0.02, "PBEsol": 0.02, "PBEsol on the mesh": 0.018}, "spin_in_its_sphere_in_HSE06": {"s": 0.001, "p": 0.006, "d": 0.002}, "isotropic_a_MHz": {"PBEsol": -8.13, "PBEsol on the mesh": -12.2}, "axial_b_MHz": {"HSE06": -2.6, "DD-PBE0": -2.39, "r²SCAN": -2.37, "PBEsol": -2.04, "PBEsol on the mesh": -1.63}, "principal_values_in_HSE06_MHz": [-13.7, -6.29, -5.44], "axis_of_b_in_HSE06": "0.56 -0.41 0.72"}, {"nucleus": "²⁹Si", "count": 4, "place_Å": "0.02 -2.77 -2.81", "from_the_nearest_atom_with_the_most_spin_Å": 3.94, "neighbours": "4 Ge at 2.39 to 2.41 Å", "spin_on_each_atom": {"HSE06": 0.019, "DD-PBE0": 0.019, "r²SCAN": 0.017, "PBEsol": 0.018, "PBEsol on the mesh": 0.017}, "spin_in_its_sphere_in_HSE06": {"s": 0.001, "p": 0.005, "d": 0.002}, "isotropic_a_MHz": {"PBEsol": -7.01, "PBEsol on the mesh": -11.9}, "axial_b_MHz": {"HSE06": -2.25, "DD-PBE0": -2.1, "r²SCAN": -2.04, "PBEsol": -1.8, "PBEsol on the mesh": -1.53}, "principal_values_in_HSE06_MHz": [-11.4, -5.09, -4.3], "axis_of_b_in_HSE06": "-0.39 0.55 0.74"}, {"nucleus": "⁷³Ge", "count": 4, "place_Å": "-4.18 -1.38 -4.18", "from_the_nearest_atom_with_the_most_spin_Å": 6.07, "neighbours": "4 Si at 2.40 to 2.41 Å", "spin_on_each_atom": {"HSE06": 0.017, "DD-PBE0": 0.016, "r²SCAN": 0.016, "PBEsol": 0.016, "PBEsol on the mesh": 0.013}, "spin_in_its_sphere_in_HSE06": {"s": 0.001, "p": 0.009, "d": 0.001}, "isotropic_a_MHz": {"HSE06": -4.29, "DD-PBE0": -4.06, "r²SCAN": -5.04, "PBEsol": -4.61, "PBEsol on the mesh": -6.57}, "axial_b_MHz": {"HSE06": -1.09, "DD-PBE0": -1.03, "r²SCAN": -1.08, "PBEsol": -0.98, "PBEsol on the mesh": -0.67}, "principal_values_in_HSE06_MHz": [-6.46, -3.27, -3.13], "axis_of_b_in_HSE06": "0.57 0.45 0.69"}, {"nucleus": "²⁹Si", "count": 2, "caution": "Some of these results are doubtful; see the notes after them.", "place_Å": "5.55 0.02 5.56", "from_the_nearest_atom_with_the_most_spin_Å": 7.86, "neighbours": "4 Ge at 2.40 Å", "spin_on_each_atom": {"HSE06": 0.009, "DD-PBE0": 0.009, "r²SCAN": 0.01, "PBEsol": 0.009, "PBEsol on the mesh": 0.008}, "spin_in_its_sphere_in_HSE06": {"p": 0.004}, "isotropic_a_MHz": {"HSE06": -3.82, "DD-PBE0": -3.58, "r²SCAN": -5.41, "PBEsol": -3.79, "PBEsol on the mesh": -9.03}, "axial_b_MHz": {"HSE06": -1.27, "DD-PBE0": -1.3, "r²SCAN": -1.33, "PBEsol": -1.32, "PBEsol on the mesh": -0.69}, "principal_values_in_HSE06_MHz": [-6.36, -2.61, -2.48], "axis_of_b_in_HSE06": "0.62 0.34 0.70", "notes_on_the_results": {"caution": ["Between the one k-point and the mesh, PBEsol differs by over a third in this shell's largest hyperfine coupling, so every method is rough there."]}}, {"nucleus": "²⁹Si", "count": 2, "caution": "Some of these results are doubtful; see the notes after them.", "place_Å": "-0.01 -5.54 5.56", "from_the_nearest_atom_with_the_most_spin_Å": 7.85, "neighbours": "4 Ge at 2.40 Å", "spin_on_each_atom": {"HSE06": 0.008, "DD-PBE0": 0.009, "r²SCAN": 0.009, "PBEsol": 0.009, "PBEsol on the mesh": 0.008}, "spin_in_its_sphere_in_HSE06": {"p": 0.003}, "isotropic_a_MHz": {"HSE06": -3.55, "DD-PBE0": -3.34, "r²SCAN": -4.96, "PBEsol": -3.53, "PBEsol on the mesh": -8.93}, "axial_b_MHz": {"HSE06": -1.17, "DD-PBE0": -1.2, "r²SCAN": -1.22, "PBEsol": -1.23, "PBEsol on the mesh": -0.67}, "principal_values_in_HSE06_MHz": [-5.89, -2.45, -2.32], "axis_of_b_in_HSE06": "-0.35 -0.62 0.70", "notes_on_the_results": {"caution": ["Between the one k-point and the mesh, PBEsol differs by over a third in this shell's largest hyperfine coupling, so every method is rough there."]}}], "agreement_between_methods": {"about": "Each is against HSE06. The overlap is 1 − Σ|s − s′|/Σ(|s| + |s′|) over all atoms, and is 1 where their spins are the same. The counts and the mean are over the shells above that have a principal value of 5 MHz or more in HSE06, and the mean is of the changes' sizes, in the principal value whose axis lies nearest to that of HSE06's largest.", "DD-PBE0": {"overlap_of_the_atoms'_spins": 0.93, "shells_with_the_same_sign_of_a": "8 of 8", "same_strongest_shell": true, "mean_change_in_the_largest_principal_value_percent": 10}, "r²SCAN": {"overlap_of_the_atoms'_spins": 0.95, "shells_with_the_same_sign_of_a": "8 of 8", "same_strongest_shell": true, "mean_change_in_the_largest_principal_value_percent": 14}, "PBEsol": {"overlap_of_the_atoms'_spins": 0.86, "shells_with_the_same_sign_of_a": "8 of 8", "same_strongest_shell": true, "mean_change_in_the_largest_principal_value_percent": 18}}, "host_crystal": {"space_group": "F-43m", "primitive_cell_Å": ["2.7734 -2.7734 0.0000", "-2.7734 0.0000 -2.7734", "2.7734 2.7734 0.0000"], "supercell_matrix": [[3, 6, 3], [3, 0, 3], [3, 0, -3]], "nearest_image_Å": 16.6}, "run_times": ["a rough start in PBEsol or PBEsol+U, an HSE06 relaxation, and the couplings in HSE06 and then in the three other methods, and in PBEsol on a mesh, in VASP (216 atoms): 17,426 s on 32 vCPUs (AMD EPYC)."]}